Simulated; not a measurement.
{"reaction": "SnH3Me → SnH2Me + H", "what": "Loss of H from trihydrido(methyl)tin as a radical, in the gas", "ligands": {"Me": "methyl"}, "about": "Each species is calculated as one uncharged molecule in vacuum, in its lowest form found, whatever its form in a real solid, liquid or vapour. Molecules are chosen to fill series, and some have never been made.", "series": ["Loss of H from MH3Me as a radical, in the gas", "Loss of X from SnMeX3 as a radical, in the gas", "Loss of H from SnH3Z as a radical, in the gas", "Loss of H from SnHₙMe₄₋ₙ as a radical, in the gas"], "method": {"program": "The DFT code, in Gaussian basis sets, with all electrons and scalar relativity (X2C).", "structures": "Shapes, conformers and spins were searched with the learned potential OrbMol-v2. The lowest few of each spin were then relaxed in PBE0-D3(BJ), which also gave the harmonic vibrations. That used x2c-TZVPPall on C and H, and the energies' basis on other atoms.", "energies": "Single points on those structures, each with a search for lower electronic states, in x2c-TZVPPall (quadruple zeta from K on) with added diffuse functions, and with no counterpoise correction. Open shells are unrestricted, and so is a singlet where that lowers it. Each species has the spin that is lowest in ωB97M-V, which is the main method. ωB97M(2) is a double hybrid.", "CCSD(T)": "On restricted Hartree–Fock orbitals, in x2c-TZVPPall, plus MP2's change on going to x2c-QZVPPall with added diffuse functions. Hf to Hg instead have cc-pwCVTZ-PP and cc-pwCVQZ-PP, with core potentials. The valence is correlated, with any shells just under it, and the rest is frozen. It isn't extrapolated to a complete basis.", "thermal_terms": "An ideal gas at 1 bar, of rigid rotors with PBE0-D3(BJ)'s unscaled harmonic vibrations. The entropy of modes under about 100 cm⁻¹ is damped by Grimme's formula. Only one conformer counts, so entropies and free energies of floppy molecules are rough. All the methods share these terms, and the spin–orbit shift.", "charges_and_bond_orders": "Intrinsic charges and spin populations come from the DFT code's own form of intrinsic atomic orbitals, and bond orders are Wiberg–Mayer indices in similar orbitals.", "spin_orbit_coupling": "Its shift is that of self-consistent two-component PBE0, in a triple-zeta basis with spin–orbit core potentials on heavy atoms. A light degenerate radical has its first-order lowering instead, and a free F, Cl or Br atom has its hydride's shift plus that lowering (an atom's from the DFT code's built-in PBE atom)."}, "check_against_measurements": "On 36 measured main-group bond enthalpies (nearly all to H, halogens or alkyls, and none of them to Ga or In), ωB97M-V is off by a mean of 10 kJ/mol (3.1%), and passes the marks that were set beforehand. Its changes between like molecules are 18% off, and 40 of the 40 clear ones have the right sign. The other methods' mean errors are PBE0-D3(BJ) 4.7% on 39, r²SCAN-D4 5.4% on 39, ωB97M(2) 3.3%, CCSD(T) 3.3% on 38. Cases that the two ωB97M functionals were probably fitted to don't count for those.", "check_of_the_search": "Of 139 random reactions that were searched again, with 2.5 times the effort and other random starts, 0 of 263 species and 2 of 32 saddles came out over 4 kJ/mol lower. The largest fall in a barrier was 41 kJ/mol (13%). The reaction enthalpies moved by a mean of 0.1 kJ/mol (0.04%). That leaves out 1 whose repeat hadn't ended.", "products_less_reactants": {"enthalpy_at_298_K_kJ_per_mol": {"ωB97M-V": 318.3, "PBE0-D3(BJ)": 307.3, "r²SCAN-D4": 307.6, "ωB97M(2)": 320.8, "CCSD(T)": 321.1}, "agreement": "The 5 values agree on its sign. They span 14 kJ/mol, or 4% of ωB97M-V's.", "its_parts_kJ_per_mol": {"ωB97M-V electronic energy": 334.3, "spin–orbit shift": -0.3, "PBE0-D3(BJ) zero-point energy": -21.3, "heating to 298 K": 5.6}, "PBE0-D3(BJ)_entropy_at_298_K_J_per_mol_K": 126, "ωB97M-V_Gibbs_energy_at_1_bar_kJ_per_mol": {"298 K": 281, "500 K": 255, "700 K": 228}, "D3(BJ)_dispersion's_part_of_PBE0's_value_kJ_per_mol": 1.1}, "the_broken_bond_in_PBE0-D3(BJ)": {"ligand": "H", "distances_Å": {"Sn–H": 1.711}, "bond_order": 0.95, "relaxed_force_constant_N_per_m": 217, "ligand's_intrinsic_charge_e": -0.15, "ligand's_Bader_charge_e": -0.36, "electronic_energy_to_part_the_unrelaxed_fragments_kJ_per_mol": 323, "their_relaxation_afterwards_kJ_per_mol": {"the rest": 0, "the ligand": 0}}, "ceilings_on_the_rate": {"method": "A rough ceiling, as no path was searched: the equilibrium constant, times the rate at which the two products would rejoin if every collision of hard spheres 5 Å across did so, and at most kT/h. A barrier to rejoining, a change of spin or the need to line up makes the real rate lower, perhaps by powers of ten. It's the forward rate alone, in the high-pressure limit, so a small molecule at a reactor's pressure can be far slower, and a surface far faster. The rates aren't checked against measurements, and an error of 10 kJ/mol changes one 8-fold at 300 °C. The methods share their entropies, whose error can be tenfold too, and isn't in the spread.", "200 °C": {"log10_of_the_rate_per_s": {"ωB97M-V": -17.9, "PBE0-D3(BJ)": -16.7, "r²SCAN-D4": -16.8, "ωB97M(2)": -18.2, "CCSD(T)": -18.3}, "spread_across_methods_in_powers_of_ten": 1.5, "in_ωB97M-V": {"set_by": "the products' parting", "ΔH_kJ_per_mol": 320, "log10_of_the_prefactor_of_exp(−ΔH/RT)_per_s": 17.4}}, "300 °C": {"log10_of_the_rate_per_s": {"ωB97M-V": -11.8, "PBE0-D3(BJ)": -10.8, "r²SCAN-D4": -10.8, "ωB97M(2)": -12.0, "CCSD(T)": -12.1}, "spread_across_methods_in_powers_of_ten": 1.3, "in_ωB97M-V": {"set_by": "the products' parting", "ΔH_kJ_per_mol": 321, "log10_of_the_prefactor_of_exp(−ΔH/RT)_per_s": 17.5}}, "400 °C": {"log10_of_the_rate_per_s": {"ωB97M-V": -7.5, "PBE0-D3(BJ)": -6.6, "r²SCAN-D4": -6.7, "ωB97M(2)": -7.7, "CCSD(T)": -7.7}, "spread_across_methods_in_powers_of_ten": 1.1, "in_ωB97M-V": {"set_by": "the products' parting", "ΔH_kJ_per_mol": 322, "log10_of_the_prefactor_of_exp(−ΔH/RT)_per_s": 17.5}}}, "species": [{"species": "SnH3Me", "name": "trihydrido(methyl)tin", "formula": "CH6Sn", "spin": "singlet", "starts_relaxed": {"by the learned potential": 16, "by DFT, until clearly higher": 3}, "in_PBE0-D3(BJ)": {"bonds_to_the_centre": [{"ligand": "H", "count": 3, "distances_Å": {"Sn–H": 1.711}, "bond_order": 0.95, "relaxed_force_constant_N_per_m": 217, "ligand's_intrinsic_charge_e": -0.15}, {"ligand": "Me", "count": 1, "distances_Å": {"Sn–C": 2.14}, "bond_order": 0.93, "relaxed_force_constant_N_per_m": 218, "ligand's_intrinsic_charge_e": -0.26}], "angles_degrees": {"C–Sn–H": [110], "H–Sn–H": [109]}, "centre's_charge_e": {"intrinsic": 0.71, "Bader": 1.44}, "dipole_moment_D": 0.78, "highest_filled_level_eV": -8.41, "orbital_gap_eV": 8.12, "zero_point_energy_kJ_per_mol": 146.8, "entropy_at_298_K_J_per_mol_K": 284, "strongest_harmonic_infrared_bands_[cm⁻¹,km/mol]": [[408, 52], [694, 177], [723, 144], [796, 51], [1931, 483]], "atoms_Å": "Sn 0.000 0.000 0.000; H -1.471 -0.795 -0.364; H 0.671 -0.694 1.412; H 1.087 -0.233 -1.301; C -0.348 2.090 0.304; H -1.040 2.235 1.133; H 0.590 2.594 0.532; H -0.776 2.528 -0.596"}}, {"species": "SnH2Me", "name": "dihydrido(methyl)tin", "formula": "CH5Sn", "spin": "doublet", "⟨S²⟩_in_ωB97M-V": 0.751, "starts_relaxed": {"by the learned potential": 24, "by DFT, until clearly higher": 3}, "in_PBE0-D3(BJ)": {"bonds_to_the_centre": [{"ligand": "H", "count": 2, "distances_Å": {"Sn–H": 1.725}, "bond_order": 0.95, "relaxed_force_constant_N_per_m": 202, "ligand's_intrinsic_charge_e": -0.14}, {"ligand": "Me", "count": 1, "distances_Å": {"Sn–C": 2.155}, "bond_order": 0.94, "relaxed_force_constant_N_per_m": 201, "ligand's_intrinsic_charge_e": -0.25}], "angles_degrees": {"C–Sn–H": [110], "H–Sn–H": [108]}, "centre's_charge_e": {"intrinsic": 0.53, "Bader": 1.05}, "centre's_intrinsic_spin_population": 0.89, "dipole_moment_D": 0.84, "highest_filled_level_eV": -5.8, "orbital_gap_eV": 3.04, "zero_point_energy_kJ_per_mol": 125.4, "entropy_at_298_K_J_per_mol_K": 295, "strongest_harmonic_infrared_bands_[cm⁻¹,km/mol]": [[472, 49], [691, 88], [762, 57], [1848, 140], [1874, 259]], "atoms_Å": "Sn 0.000 0.000 0.000; H 1.397 0.846 0.553; H -0.140 0.234 -1.702; C 0.208 -2.102 0.425; H -0.657 -2.644 0.048; H 1.109 -2.473 -0.067; H 0.295 -2.259 1.498"}}, {"species": "H", "name": "hydrogen atom", "formula": "H", "smiles": "[H]", "spin": "doublet", "⟨S²⟩_in_ωB97M-V": 0.75}], "run_times": ["search over shapes, conformers and spins, with the learned potential OrbMol-v2, 2 runs (7 to 8 atoms): 29 to 36 s each on 4 vCPUs (AMD EPYC).", "PBE0-D3(BJ) relaxations and vibrations, in the DFT code, 3 runs (1 to 8 atoms): 4 to 171 s each on 4 vCPUs (AMD EPYC, Intel Xeon).", "single points in four functionals, with PBE0's charges and bond orders, in the DFT code, 3 runs (1 to 8 atoms): 7 to 53 s each on 4 vCPUs (AMD EPYC, Intel Xeon).", "PBE0 single points without and with spin–orbit coupling, in the DFT code, 3 runs (1 to 8 atoms): 3 to 17 s each on 4 vCPUs (AMD EPYC).", "CCSD(T) in a triple-zeta basis, and MP2 in a quadruple-zeta one, in the DFT code, 2 runs (7 to 8 atoms): 15 to 25 s each on 8 vCPUs (AMD EPYC).", "CCSD(T) in a triple-zeta basis, and MP2 in a quadruple-zeta one, in the DFT code (1 atoms): 2 s on 4 vCPUs (AMD EPYC).", "PBE0-D3(BJ) single points of the two unrelaxed fragments, in the DFT code (7 atoms): 7 s on 4 vCPUs (AMD EPYC)."]}